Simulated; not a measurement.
{"compound": "Fe(C7H8BO2)(C5H5)", "formula": "C12H13BFeO2", "g_per_mol": 255.9, "ligands_with_charges_guessed_from_their_bond_lengths": {"C7H8BO2": "c1cc[c-](B2OCCO2)c1, bound by 5 C", "C5H5": "c1cc[cH-]c1, bound by 5 C"}, "crystal": "The start is a measured structure (at 150 K, Bresner et al., 2006, doi:10.1039/B605031J; COD 7007429). As it's used here, it's in P2_12_12_1 and is made of molecules, with 4 C12H13BFeO2 in a primitive cell.", "method": "Plane-wave PAW DFT in VASP 6.6.1, at 520 eV, without spin–orbit coupling. rev-vdW-DF2 relaxed the crystal, with its cell and in its starting symmetry unless a mode at Γ proved clearly unstable, and the free molecule. r²SCAN-D4, r²SCAN+rVV10 and, in all but the dearest crystals, PBE0-D4 are single points on those structures. The compound is taken to stay this crystal and to evaporate whole: melting, other crystal forms, the loss of a ligand and decomposition weren't calculated, so a value doesn't show that it can be sublimed. Each molecule is in a cube that keeps it over 9 Å from its images, with a dipole correction. The crystal's k-mesh is 3×2×1 for its energies, in a primitive cell of 5.8×9.8×18.4 Å, and repeats over at least 10.5 Å for its relaxation. PBE0's exact exchange is cut off at 7 Å in both phases. No larger or smaller molecule was tried in the vapour. Every method shares rev-vdW-DF2's harmonic vibrations. The crystal has no thermal expansion or disorder, which overstates the entropy of sublimation and the pressure. The gas is ideal, with one conformer and any mirror image. Above its melting point the real pressure is the liquid's, which is lower. The vibrations come from finite differences, of 0.007 Å in the gas and 0.007 Å in the crystal, in a cell of 232 atoms at one k-point, with Phonopy and no dipole–dipole correction. Imaginary modes count as real, and none as under 8 cm⁻¹. By our own approximation, each group that can turn has a weak further spring, so that its entropy tends to a free rotor's and doesn't grow without limit.", "known_errors": ["In a check against measurements, rev-vdW-DF2 met our marks for enthalpies and temperatures, but missed our mark for changes between like compounds. They're mostly halides, carbonyls, cyclopentadienyls and β-diketonates, with no amide or alkoxide. Some vibrations, single points and gases' shapes were redone after its first scores.", "On 69 measured crystals the enthalpy's mean error was 13% in rev-vdW-DF2, 13% in r²SCAN-D4, 19% in r²SCAN+rVV10 and 11% in PBE0-D4, with biases of +8%, +3%, +17% and +3%. Part of that is the measurements', as two of one compound differ by 13% on average, in the 39 that have several. In rev-vdW-DF2 the change between 92 like pairs was off by 14 kJ/mol (81% of its mean size), with the right sign in 40 of the 53 changes of 10 kJ/mol or more.", "On 29, the kelvins at which a measured pressure is reached were off by 8%, 12%, 8% and 12%, in that order of methods, and the pressures by a mean 1.0, 1.6, 1.0 and 1.7 powers of ten. For the 16 metal-organics, hypothetical packings included, log10 of the calculated pressure over the measured one averaged +1.2, +1.9, +0.1 and +2.4, and 9 M(acac)3's entropies of sublimation were 12 to 20% too high, which r²SCAN+rVV10's high enthalpies offset.", "Hypothetical packings were off by 24% in 25 enthalpies and 15% in 6 temperatures, in rev-vdW-DF2. The worst temperature, ZrBr4's, was off by -44%.", "A second DFT program, our DFT code, repeated 44 early crystals' static energies on the same structures. It differed by a mean 1.5% in r²SCAN+rVV10, but was always lower in rev-vdW-DF2: by 4 to 7% for compounds with carbon, and by up to 18% for halides.", "In small crystals, 680 eV (six tested) or finer grids (five) moved the static energies by 0.6% at most. Another 3 Å on the least vacuum and the mesh's least repeat (eleven) moved them by up to 0.3%, or 2% in SbI3. A larger cell for the vibrations moved six crystals' entropies by up to 1.6%, and their lowest optical modes by up to 7%, but in 39 whose first cell had forces of over 0.04 eV/Å it moved the entropy by up to 6%, and in 17 of those a low mode by 10 to 58%. ", "For a random 30 early molecules of over 35 atoms, a longer search of the gas's shapes, from another seed, gained at most 0.6 kJ/mol (0.3% of the static energy). "], "spin": {"net_unpaired_electrons": "0", "about": "No other spin of the crystal's own molecule was calculated."}, "sublimation": [{"change": "Fe(C7H8BO2)(C5H5), crystal → Fe(C7H8BO2)(C5H5), gas", "static_energy_kJ_per_mol": {"rev-vdW-DF2": 114.3, "r²SCAN-D4": 103.8, "r²SCAN+rVV10": 119.7, "PBE0-D4": 101.1, "range": "18.6 kJ/mol, 17% of their mean size"}, "enthalpy_at_298_K_kJ_per_mol": {"rev-vdW-DF2": 108.2, "r²SCAN-D4": 97.7, "r²SCAN+rVV10": 113.5, "PBE0-D4": 95.0, "range": "18.5 kJ/mol, 18% of their mean size"}, "entropy_at_298_K_and_1_bar_J_per_mol_K": 222, "zero_point_change_kJ_per_mol": -4.2}], "vapour_pressure_over_the_crystal": {"°C": [25, 75, 125, 175], "log10_Pa": {"r²SCAN-D4": [-0.5, 1.9, 3.8, 5.2], "r²SCAN+rVV10": [-3.3, 1.7, 3.3], "PBE0-D4": [0.0, 4.1, 5.5]}, "K_at_which_it_is_133_Pa_(1_Torr)": {"rev-vdW-DF2": 391, "r²SCAN-D4": 353, "r²SCAN+rVV10": 411, "PBE0-D4": 343, "range": "68 K, 18% of their mean size"}}, "parts_of_the_first_static_energy_kJ_per_mol": {"parting_the_rigid_molecules_in_rev-vdW-DF2": 117.3, "their_relaxing_in_the_gas_in_rev-vdW-DF2": -3.0, "the_D4_term_of_r²SCAN-D4": 61.3, "the_D4_term_of_PBE0-D4": 103.0}, "in_rev-vdW-DF2": {"mean_bonds_Å": {"measured": {"Fe–C": 2.048}, "relaxed_crystal": {"Fe–C": 2.037}, "gas": {"Fe–C": 2.035}}, "crystal": {"density_g_per_cm3": 1.638, "short_contacts_between_molecules_Å": {"B···H": 2.82, "C···H": 2.69, "H···H": 2.13, "Fe···C": 4.31}, "lowest_optical_modes_at_Γ_cm-1": "30 35 39 39 43 46 48 51 52 56 57 58", "space_group": "P2_12_12_1", "hall_symbol": "P 2ac 2ab", "cell_Å_and_degrees": [5.772, 9.795, 18.358, 90.0, 90.0, 90.0], "fractional_sites": "Fe 0.6268 0.4180 0.8453; O 0.5880 0.7947 0.9268; O 0.9394 0.7789 0.8672; C 0.7369 0.8956 0.9614; C 0.9718 0.8849 0.9215; C 0.9097 0.3330 0.8935; C 0.7732 0.2310 0.8574; C 0.7656 0.3978 0.9469; C 0.5451 0.2328 0.8886; C 0.5407 0.3359 0.9441; C 0.3837 0.4546 0.7671; C 0.6101 0.4441 0.7353; C 0.3879 0.5629 0.8197; C 0.7532 0.5461 0.7681; C 0.6178 0.6213 0.8208; B 0.7142 0.7312 0.8725; H 0.6564 0.9967 0.9546; H 0.7519 0.8710 0.0198; H 0.0191 0.9805 0.8934; H 0.1141 0.8542 0.9578; H 0.0893 0.3585 0.8815; H 0.8277 0.1673 0.8120; H 0.8172 0.4811 0.9826; H 0.4001 0.1693 0.8713; H 0.3921 0.3614 0.9779; H 0.2363 0.3888 0.7549; H 0.6664 0.3685 0.6956; H 0.2421 0.5970 0.8527; H 0.9367 0.5620 0.7576"}, "gas": {"Fe(C7H8BO2)(C5H5)": {"search": "The learned potential OrbMol-v2 relaxed 24 shaken starts, with any groups turned, and no other isomer tried. DFT relaxed the shape that it has in the crystal's start, and the potential's lowest. They ended within 0.3 kJ/mol. One ring was then turned halfway to its next atom and it was relaxed again, which gained under 0.3 kJ/mol, if anything.", "ligand_atoms_at_bonding_distance": "Fe has 10 C", "dipole_D": 1.27, "symmetry_within_0.3_Å": {"symmetry_number": 1, "is_chiral": true}, "lowest_modes_cm-1": "34 42 47 106 134 145 165 196 301 341 345 398", "structure_Å": "Fe -0.673 0.655 -0.637; O 0.974 -1.157 2.436; O 2.333 -1.493 0.599; C 1.509 -2.494 2.572; C 2.630 -2.569 1.520; C -0.902 -0.767 -2.075; C -1.743 0.363 -2.341; C -1.259 -1.290 -0.790; C -2.618 0.538 -1.218; C -2.317 -0.483 -0.258; C -0.429 2.512 0.170; C 0.449 2.330 -0.948; C -0.139 1.494 1.131; C 1.281 1.199 -0.677; C 0.929 0.667 0.619; B 1.417 -0.659 1.220; H 1.869 -2.637 3.600; H 0.699 -3.216 2.372; H 3.626 -2.388 1.957; H 2.646 -3.521 0.971; H -0.112 -1.146 -2.721; H -1.708 0.992 -3.228; H -0.785 -2.133 -0.291; H -3.361 1.325 -1.104; H -2.789 -0.608 0.714; H -1.200 3.275 0.258; H 0.459 2.929 -1.856; H -0.652 1.340 2.078; H 2.035 0.782 -1.342"}}}, "run_times": ["r²SCAN single point on a molecule, to choose its spin, in VASP (29 atoms): 53 s on 16 vCPUs (Intel Xeon).", "rev-vdW-DF2 relaxation of a crystal and its cell in VASP (116 atoms): 802 s on 16 vCPUs (Intel Xeon).", "rev-vdW-DF2 force constants of a crystal by finite differences in VASP, 6 runs (232 atoms): 3,254 to 8,530 s each on 32 vCPUs (AMD EPYC, Intel Xeon).", "phonons and free energies from the force constants, in Phonopy (116 atoms): 4 s on 4 vCPUs (AMD EPYC).", "single points on a crystal, up to r²SCAN+rVV10, in VASP (116 atoms): 427 s on 16 vCPUs (AMD EPYC).", "single points on a crystal, up to PBE0, in VASP (116 atoms): 5,325 s on 16 vCPUs (Intel Xeon).", "rev-vdW-DF2 single point on a molecule in its crystal's shape, in VASP (29 atoms): 100 s on 16 vCPUs (AMD EPYC).", "a search of a molecule's shapes, with the learned potential OrbMol-v2 (29 atoms): 62 s on 8 vCPUs (Intel Xeon).", "rev-vdW-DF2 relaxation of a molecule in VASP, 3 runs (29 atoms): 1,016 to 1,435 s each on 16 vCPUs (AMD EPYC).", "rev-vdW-DF2 force constants of a molecule by finite differences in VASP, 3 runs (29 atoms): 1,729 to 2,269 s each on 16 vCPUs (AMD EPYC, Intel Xeon).", "single points on a molecule, up to r²SCAN+rVV10, in VASP (29 atoms): 296 s on 16 vCPUs (AMD EPYC).", "single points on a molecule, up to PBE0, in VASP (29 atoms): 164 s on 16 vCPUs (Intel Xeon)."]}